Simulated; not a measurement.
{"formula": "Y2O2S", "space_group": "P-3m1", "property": "surface energy and band edges", "of": {"face": "(0 1 -1 1)", "termination": "O, with Y at 0.72 Å beneath it as cut"}, "method": {"name": "r²SCAN on a slab, with HSE06 for the band edges that are marked so", "program": "dft", "known_error": "In our tests on ten faces, ionisation energies were on average 0.4 eV off in HSE06 and 0.8 in r²SCAN, and up to 1.1 and 1.7 too low (MgO), and seven faces' affinities 0.3 and 0.4 eV off on average, and up to 0.9 and 1.2; the surface energy is untested."}, "notes": ["The band edges are the crystal's own, and leave out the face's states in the gap.", "The cut breaks 7.2 Y–O (2.26 Å) and 7.2 Y–S (2.88 Å) bonds per nm², for the two new faces together.", "The slab is bare and stoichiometric. A learned potential (PET-OMat) chose its cut and starting positions, from which r²SCAN relaxed it, with its middle held. A reconstruction may have been missed.", "The remaining notes are on the crystal's structure and ground state.", "The gap in r²SCAN is typically 20 to 30% too narrow, by our tests."], "structure": {"cell": {"a": 3.792, "c": 6.6}, "sites": [["Y", "2d", "1/3", "2/3", 0.2831], ["O", "2d", "1/3", "2/3", 0.6292], ["S", "1a", 0, 0, 0]], "relaxed_in": "r²SCAN", "starting_structure": "a calculated one from the Materials Project", "slab": {"atoms": 35, "thickness_A": 20.6, "surface_cell": {"a": 3.79, "b": 7.61, "gamma": 104.4}}}, "values": {"surface_energy_J_per_m2": 0.81, "ionisation_energy_eV": 5.63, "electron_affinity_eV": 2.22, "ionisation_energy_hse06_eV": 6.02, "electron_affinity_hse06_eV": 1.89, "gap_at_face_eV": 3.19, "filled_surface_states_above_valence_top_eV": 0.22, "tensile_surface_stress_averaged_over_directions_N_per_m": 1.8, "outer_atoms_move_out_from_slab_middle_A": {"O": -0.14}}, "ground_state": {"method": "r²SCAN", "program": "dft", "energy_above_hull_meV_per_atom": 0, "magnetic_order": "none"}, "run_times": {"this_property": ["The learned potential PET-OMat, first guess at the structure, which DFT may not use (5 atoms): 9 s on 4 vCPUs (AMD EPYC).", "The learned potential PET-OMat, screening and relaxations of candidate slabs, 3 runs (at most 128 atoms): from 39 s (1 face) to 2.1 min (12 faces) on 16 vCPUs (AMD EPYC), summing to 4.0 min.", "r²SCAN relaxation in a fixed cell (25 atoms, 15 k-points, cell with vacuum, 4 steps): 14 s on 16 vCPUs (AMD EPYC).", "r²SCAN single point, 3 runs: from 3 s (5 atoms, 162 k-points) to 16 s (25 atoms, 18 k-points, cell with vacuum) on 4 vCPUs, summing to 22 s.", "r²SCAN relaxation in a fixed cell, 3 runs (cell with vacuum): from 15 s (35 atoms, 15 k-points, 4 steps) to 32 s (70 atoms, 9 k-points, 4 steps) on 16 vCPUs (AMD EPYC), summing to 71 s.", "r²SCAN relaxation in a fixed cell, 2 runs (25 k-points, cell with vacuum): 7 s (10 atoms, 4 steps) and 7 s (15 atoms, 2 steps) on 4 vCPUs (AMD EPYC).", "r²SCAN single point, 4 runs (cell with vacuum): from 14 s (50 atoms, 4 k-points) to 21 s (70 atoms, 9 k-points) on 16 vCPUs (AMD EPYC), summing to 70 s.", "r²SCAN single point, 5 runs: from 4 s (10 atoms, 16 k-points, cell with vacuum) to 15 s (25 atoms, 8 k-points, cell with vacuum) on 4 vCPUs (AMD EPYC), summing to 42 s.", "r²SCAN single point with band energies, 2 runs (cell with vacuum): 28 s (35 atoms, 18 k-points, bands at 32 k-points) and 55 s (70 atoms, 9 k-points, bands at 20 k-points) on 16 vCPUs (AMD EPYC).", "r²SCAN single point with band energies, 3 runs: from 4 s (5 atoms, 75 k-points, bands at 1 k-point) to 10 s (15 atoms, 36 k-points, bands at 16 k-points, cell with vacuum) on 4 vCPUs (AMD EPYC), summing to 18 s.", "HSE06 single point with band energies (5 atoms, 75 k-points, bands at 3 k-points): 8 s on 16 vCPUs (Intel Xeon).", "HSE06 single point, 3 runs (cell with vacuum): from 7 s (10 atoms, 16 k-points) to 46 s (50 atoms, 4 k-points) on 16 vCPUs (AMD EPYC), summing to 82 s.", "Together these used 2.6 vCPU-hours.", "These runs were for 3 cuts of its faces together."]}}